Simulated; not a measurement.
{"formula": "Eu2PI", "space_group": "R-3m", "property": "orbital make-up of the electronic states", "method": {"name": "r²SCAN+rVV10, with Löwdin's projections of the states", "program": "our DFT code", "known_error": "In our tests on 61 crystals, our DFT code and VASP agreed within 0.05 eV on a centre and 1 point on a share nine times in ten, but another choice of orbitals often changes a share by 10 to 60% of itself, and typically moves a centre by 0.1 eV, or by 0.3 for an early metal's d and 0.7 for a metal's p."}, "notes": ["Our DFT code projects the states on free atoms' orbitals, made orthogonal by Löwdin's method, and our own script averages over energy, so counts and shares are approximate.", "A shell's centre is the mean energy of the middle 80% of its filled states, over all its element's atoms, and its marks are the means around their 10% and 90% points. Its count includes its share of the bonds, so a formally empty shell has one too.", "Energies are from the Fermi level, and states are counted down to −12 eV, or −17 for Eu 5d, P 3p and I 5p. A shell may have gaps between its marks, so its centre is a mean and needn't be a level. Weight in a distant band can pull a mark far out, and the centre too.", "Densities of states are of both spins, and are converged to about 5%, except beside narrow peaks and in dips. Those at the Fermi level are averaged over about 0.1 eV, so beside a steep edge they take in its tail.", "The rest of the states lies in shells that aren't named, such as most elements' outer s, or in no orbital, as between the atoms. Most metals' empty p shells aren't projected on, so their neighbours' counts and shares take in part of that weight.", "The d shell of Eu is wide enough to take in part of the neighbours' states, so its weight in the filled states and at the Fermi level can be too high.", "These states are calculated without spin–orbit coupling, which would split Eu 4f and I 5p.", "The remaining notes are on the crystal's structure and ground state.", "r²SCAN can make the volume of a compound of divalent Eu 5% too small."], "caution": "Some of these results are doubtful; see the notes after them.", "structure": {"cell": {"a": 4.354, "c": 22.654}, "sites": [["Eu", "6c", 0, 0, 0.2666], ["P", "3a", 0, 0, 0], ["I", "3b", 0, 0, 0.5]], "relaxed_in": "r²SCAN+rVV10", "starting_structure": "a measured one from the Crystallography Open Database"}, "values": {"filled_shells": {"Eu 5d": {"electrons_per_atom": 1.5, "centre_eV": null, "lower_mark_eV": null, "upper_mark_eV": -1.0}, "Eu 4f": {"electrons_per_atom": 6.9, "centre_eV": -0.25, "lower_mark_eV": -0.3, "upper_mark_eV": -0.2}, "P 3p": {"electrons_per_atom": 3.9, "centre_eV": -2.25, "lower_mark_eV": -2.9, "upper_mark_eV": -1.8}, "I 5p": {"electrons_per_atom": 5.2, "centre_eV": -5.15, "lower_mark_eV": -5.9, "upper_mark_eV": -4.3}}, "states_at_the_fermi_level_per_eV_per_atom": 0.41, "mean_states_per_eV_per_atom_in_ranges_from_the_fermi_level": {"−1.5 to 0 eV": 2.33, "−0.3 to 0 eV": 8.82, "0 to 0.3 eV": 0.17, "0 to 1.5 eV": 0.33}, "shares_at_the_fermi_level_percent": {"Eu 4f": 89, "Eu 5d": 6, "P 3p": 3, "I 5p": 1, "the rest": 1}, "states_at_the_fermi_level_per_eV_per_atom_of_its_element": {"Eu 5d": 0.052, "Eu 4f": 0.73, "P 3p": 0.043, "I 5p": 0.016}}, "ground_state": {"method": "r²SCAN+rVV10", "program": "our DFT code", "energy_above_hull_meV_per_atom": 0, "magnetic_order": "ferromagnetic", "kind_of_order_is_decided_in_this_method": false}, "notes_on_the_results": {"notes": ["Part of Eu 5d lies far down, among the s bands, which pull its lower mark down to −10.9 eV, and can pull its centre too, which comes out at −3.87 eV, so neither is given as a value.", "Averaged over about 0.1 eV, the curve that gives the ranges' means has 0.868 at its own Fermi level, so the figures at the Fermi level depend much on how the states are smeared and sampled.", "Within 1.5 eV of the Fermi level the density of states, per eV and atom and averaged over about 0.1 eV, is highest (13.99) at −0.25 eV. It stays above half of that from −0.38 to −0.12 eV. Unaveraged, it is under 0.002, as in a gap or a very light band, from about −1.67 to −0.57 eV.", "The remaining notes are on the crystal's structure and ground state.", "Its volume ends 6% smaller than in the measured structure from which it began, which is beyond the usual error.", "The magnetic order is undecided, since the lowest states are too close to rank with confidence.", "r²SCAN puts europium's filled 4f states too high, which often closes a gap, and then makes its magnetic order unreliable. In that functional the crystal's electrons nearly fill whole bands, so the real one may well be a semiconductor.", "Spin–orbit coupling takes the ground state's density of states at the Fermi level from 0.41 to 0.97 per eV per atom. So large a change may come from a sharp peak, and is then unreliable.", "r²SCAN+rVV10 can choose the wrong magnetic order in a metal."]}, "run_times": {"this_property": ["Our DFT code, r²SCAN+rVV10 single point with density of states (4 atoms, 10×10×10 k-mesh, 18×18×18 k-mesh for the density of states, spin-polarised): 46 s on 16 vCPUs (AMD EPYC)."]}}